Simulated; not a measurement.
{"formula": "TaMnPt6", "space_group": "P4/mmm", "property": "relaxed structure and formation energy", "method": {"name": "r²SCAN", "program": "our DFT code", "known_error": "On magnetic metals in our tests, it missed measured formation enthalpies by 0.08 eV per atom and volumes by 2% on average. Its competing phases and elements may have used any of our builds. Put on one zero, their energies agreed within 0.13 meV per atom in nine of ten, but about one magnetic run in fifty ended in another state."}, "notes": ["A learned potential took the relaxation's first steps, and DFT finished it. No distortion of lower symmetry was looked for, except any that an order of spins or orbitals brings, so the crystal may be unstable against one.", "The values with spin–orbit coupling rest on a further run, with no atom moved and the spins started along c. All the others leave it out. In our tests on six compounds, our DFT code and VASP differed by 0.01 eV per atom on average in the coupling's effect on the formation energy.", "The hull is built from a list of measured and predicted phases of these elements, in the same method. Most of those were relaxed by a learned potential and then loosely by DFT, which in a few left the potential's cell as it was.", "In our tests the cohesive energies of 22 transition metals missed by 0.4 eV per atom on average, and a compound carries its elements' errors in proportion.", "The states at the Fermi level are averaged over about 0.1 eV.", "A label such as Pt1 counts that element's sites, in the structure's order.", "The formation energy is relative to bcc Ta, antiferromagnetic δ-Mn (lower in r²SCAN than its usual form) and fcc Pt.", "r²SCAN can give a metal moments that are too large, or that the real one lacks, and can choose the wrong order."], "structure": {"cell": {"a": 5.579, "c": 3.936}, "sites": [["Ta", "1a", 0, 0, 0], ["Mn", "1c", 0.5, 0.5, 0], ["Pt", "2f", 0, 0.5, 0], ["Pt", "4k", 0.2467, 0.2467, 0.5]], "relaxed_in": "r²SCAN", "before_relaxation": {"source": "a guess, made by putting other elements into another crystal's structure, and relaxing or resizing it with learned potentials", "space_group": "P4/mmm", "cell": {"a": 5.583, "c": 3.937}, "sites": [["Ta", "1a", 0, 0, 0], ["Mn", "1c", 0.5, 0.5, 0], ["Pt", "2f", 0, 0.5, 0], ["Pt", "4k", 0.2473, 0.2473, 0.5]]}}, "values": {"formation_energy_eV_per_atom": -0.696, "energy_above_hull_meV_per_atom": 0, "cohesive_energy_eV_per_atom": 6.35, "band_gap_eV": 0.0, "states_at_fermi_level_per_eV_per_atom": 0.46, "unenhanced_sommerfeld_coefficient_mJ_per_K2_per_mol_of_atoms": 1.09, "density_g_per_cm3": 19.06, "volume_Å3_per_atom": 15.31, "magnetic_order": "antiferromagnetic", "kind_of_order_is_decided_in_this_method": true, "net_moment_μB_per_formula_unit": 0.0, "formation_energy_with_spin_orbit_eV_per_atom": -0.672, "band_gap_with_spin_orbit_eV": 0.0, "states_at_fermi_level_with_spin_orbit_per_eV_per_atom": 0.48, "dimensions_of_bonding": 3, "is_polar": false, "nearest_neighbours_Å": {"Pt–Pt": 2.75, "Ta–Pt": 2.77, "Mn–Pt": 2.79}, "neighbours": {"Ta": "12 Pt (8 at 2.77 and 4 at 2.79 Å) [cuboctahedron]", "Mn": "12 Pt (4 at 2.79 and 8 at 2.80 Å) [cuboctahedron]", "Pt1": "8 Pt at 2.79 Å, 2 Ta at 2.79 Å and 2 Mn at 2.79 Å [cuboctahedron]", "Pt2": "8 Pt (2 at 2.75, 4 at 2.79 and 2 at 2.83 Å), 2 Ta at 2.77 Å and 2 Mn at 2.80 Å [cuboctahedron]"}, "shortest_distances_of_other_pairs_Å": {"Ta–Ta": 3.94, "Mn–Mn": 3.94, "Ta–Mn": 3.94}, "lowest_mixture_of_other_formulas": [{"formula": "TaMn2Pt9", "space_group": "P4/mmm", "share_of_atoms": 0.75, "formation_energy_eV_per_atom": -0.619, "structure_is_from": "Alexandria"}, {"formula": "TaPt3", "space_group": "P2_1/m", "share_of_atoms": 0.25, "formation_energy_eV_per_atom": -0.769, "structure_is_from": "the Materials Project"}], "energy_above_that_mixture_meV_per_atom": -39}, "notes_on_the_results": {"notes": ["Another structure of this formula, one from Alexandria in space group P4/mmm too but with its atoms arranged differently, lies 12 meV per atom above the crystal.", "The relaxed crystal is itself among the listed phases, one built by analogy with a form of TaFePt₆."]}, "run_times": {"relaxation_and_ground_state": ["The learned potential PET-OMat, first guess at the structure, which DFT may not use (8 atoms): 7 s on 4 vCPUs (AMD EPYC).", "Our DFT code, r²SCAN single point, 9 runs (spin-polarised): from 12 s (8 atoms, 72 k-points) to 38 s (8 atoms, 700 k-points) on 4 vCPUs, summing to 3.6 min.", "Our DFT code, r²SCAN single point, 3 runs (16 atoms, spin-polarised): from 13 s (192 k-points, light settings) to 17 s (350 k-points) on 16 vCPUs, summing to 45 s.", "Our DFT code, r²SCAN relaxation, 3 runs (spin-polarised): from 13 s (8 atoms, 700 k-points, 4 steps) to 21 s (16 atoms, 160 k-points, 5 steps) on 16 vCPUs, summing to 48 s.", "Our DFT code, r²SCAN single point with band energies (16 atoms, 350 k-points, bands at 109 k-points, spin-polarised): 35 s on 16 vCPUs (Intel Xeon).", "Our DFT code, r²SCAN single point with density of states (16 atoms, 108 k-points, 864-point k-mesh for the density of states, spin-polarised): 31 s on 16 vCPUs (Intel Xeon).", "Our DFT code, r²SCAN+SOC single point with density of states (16 atoms, 108 k-points, 864-point k-mesh for the density of states): 85 s on 16 vCPUs (AMD EPYC).", "Together these used 80 vCPU-minutes."]}}